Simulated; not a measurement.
{"material": "amorphous SiO₂/largely crystalline HfO₂ with an oxide layer of 75% Rb and 25% Ga", "family": "dipole layers between amorphous silica and largely crystalline hafnia", "design": {"dopant": "Ga", "codopant": "Rb", "share": 75}, "added_cations_1e14_per_cm2": {"Ga": 1.81, "Rb": 5.44}, "method": "Learned potentials made this structure. NEP89 quenched the two films, and PET-MAD relaxed them, and then, with every mass set to 25 u, melted the middle of the stack at 5000 K, held it at 3200 K for 4.5 ps, cooled it to 1400 K in 9 ps and then to 100 K, and relaxed it. r²SCAN at 500 eV (PAW, Γ point, dipole correction) then relaxed it for up to 12 steps, towards 0.12 eV/Å. Atoms tagged 0 stayed where the potentials put them, and those tagged 2 moved as one body. The undoped stacks' and crystalline oxides' values were calculated beforehand in the DFT code, with the same PAW files. A threshold shift is the vacuum step of a blank, which is the same stack with a layer of HfO₂, less this stack's.", "check_against_measurements": "This method missed its check: for six elements, differences between mean shifts were 0.32 V off, where 0.25 was allowed and predicting no change gives 0.44. That supports a large change's direction, and not its size. The other quantities are unchecked. No measured shift was compared for Ga. No measured shift was compared for Rb.", "limits": "There is no silicon channel, gate metal or fixed charge, and the layer was put at the interface by hand. The potentials have no explicit long-range electrostatics. PET-MAD's energies favour large dipoles more than r²SCAN's do, so it probably exaggerates differences between layers. The slab's free faces can set its gap. The melt's height is fixed by an assumed volume for each oxide, which the added thickness mostly repeats.", "note": "This is one small glass. Its step scatters from glass to glass by 0.6 to 1.2 V, depending on the layer, so only the mean of many is a prediction. A state's shares are as the DFT code divides it among the atoms, and another division would give other shares.", "zero_of_the_shifts": "The blank only adds HfO₂ to HfO₂, which should shift nothing, yet its vacuum step lies 0.26 ± 0.05 V from that of the stack with no layer, for an unknown cause. So the zero of these shifts is unsure by about that much, and those from the blank were mostly more negative than the measured ones.", "threshold_shift_of_all_cells_V": {"mean": -1.394, "standard_error": 0.114, "cells": 125, "mean_from_the_stack_with_no_layer": -1.127}, "r2SCAN": {"vacuum_step_hafnia_less_silica_eV": 0.918, "slab_gap_eV": 3.341, "highest_filled_state_shares": {"O": 0.95, "Si": 0.03, "Hf": 0.0, "Rb": 0.02, "Ga": 0.0}, "lowest_empty_state_shares": {"O": 0.7, "Si": 0.25, "Hf": 0.0, "Rb": 0.04, "Ga": 0.01}, "threshold_shift_V": -2.313, "largest_force_left_eV_per_angstrom": 0.682, "dopants": {"Ga": {"effective_coordination_number": 3.74, "oxygen_bond_angstrom": 1.868, "share_of_its_oxygens_on_Si": 0.29, "share_of_its_oxygens_on_Hf": 0.71}, "Rb": {"effective_coordination_number": 6.05, "oxygen_bond_angstrom": 2.989, "share_of_its_oxygens_on_Si": 0.65, "share_of_its_oxygens_on_Hf": 0.45}}, "Si_O_Si_bridges": 44, "oxygens_on_one_Si": 8, "O_O_bonds": 0}, "structure_from_the_learned_potentials": {"cell_angstrom": [10.5, 10.5, 29.0], "elements": "O O Si O Si O O O O O Si Si O O O O O O O Si O O Si O O O O O Si O O O O Si O Si O Si O O Si O O O Si O O O Si O Si Si Si Si Si O O O O O O O O O Si Si Si Si O Si O Si O O O Hf O O O O O O O Hf Hf O O O O O Hf Hf O O O O O O Hf Hf O O Hf O Hf O O Hf Hf O Hf Hf O O Hf O Hf O O Hf O O O O O O Hf O Hf O O Hf O O O Hf O Hf Hf O O Hf Hf O O Rb Rb Rb Ga O O O Rb Rb Ga O Rb O", "tags": "11101100100001111100010011001010101110101001101101000000001100000111111121221212111222211121221111211111122112211222122221212222112211121122211211111111111111", "positions_angstrom": [[2.633, 3.537, 11.822], [10.236, 4.634, 9.508], [1.225, 0.696, 9.261], [2.556, 7.418, 8.682], [9.091, 2.43, 12.32], [9.92, 8.483, 17.749], [2.048, 0.667, 7.855], [3.734, 3.728, 5.922], [1.187, 9.644, 9.796], [0.396, 8.59, 7.638], [4.088, 7.032, 8.332], [5.14, 9.681, 6.803], [4.251, 5.845, 7.244], [0.125, 1.702, 16.024], [5.131, 7.926, 12.078], [8.104, 3.766, 12.425], [0.198, 7.284, 9.889], [0.889, 5.604, 11.69], [7.866, 5.01, 7.532], [4.957, 4.532, 6.606], [5.914, 10.472, 8.004], [8.302, 10.446, 9.11], [1.022, 4.642, 8.495], [4.654, 8.32, 7.542], [2.1, 1.315, 13.219], [3.985, 9.84, 10.582], [7.579, 8.41, 7.833], [7.849, 2.363, 8.272], [9.18, 1.18, 15.351], [9.134, 9.117, 5.761], [9.014, 1.566, 13.699], [1.551, 3.405, 7.583], [7.155, 4.184, 9.928], [1.189, 8.236, 8.986], [5.863, 10.406, 12.507], [10.236, 5.896, 10.574], [6.513, 9.031, 10.252], [7.139, 3.821, 8.352], [3.514, 5.941, 11.706], [9.204, 5.132, 5.39], [2.325, 4.983, 11.208], [6.347, 9.361, 5.727], [3.873, 10.435, 6.13], [2.259, 4.901, 9.554], [5.295, 9.467, 11.362], [7.524, 7.031, 5.646], [6.176, 5.568, 11.824], [10.318, 1.442, 8.925], [2.306, 0.413, 6.272], [1.838, 1.541, 10.489], [7.704, 5.474, 5.984], [7.001, 9.549, 8.828], [0.225, 5.644, 5.777], [2.143, 3.384, 6.042], [7.676, 8.526, 6.208], [5.615, 3.677, 7.823], [6.231, 4.824, 5.577], [2.024, 1.841, 5.538], [4.939, 6.628, 9.657], [8.567, 1.745, 10.925], [0.423, 7.21, 5.321], [0.58, 5.734, 7.371], [1.295, 9.807, 5.606], [1.266, 4.502, 5.212], [0.193, 8.676, 6.046], [4.962, 6.545, 11.291], [7.546, 4.86, 11.338], [8.758, 1.45, 9.325], [8.739, 5.984, 11.191], [8.837, 9.204, 16.787], [2.054, 4.045, 15.148], [1.663, 2.209, 12.02], [9.119, 6.958, 21.953], [3.506, 1.436, 16.204], [7.369, 9.711, 23.726], [5.622, 8.422, 23.347], [3.939, 0.312, 20.073], [2.124, 4.438, 21.763], [3.912, 8.294, 19.942], [3.873, 2.028, 23.785], [5.54, 8.023, 18.115], [5.607, 2.745, 18.006], [3.886, 5.534, 20.085], [9.126, 3.179, 23.351], [0.371, 0.594, 22.252], [5.627, 4.43, 21.766], [0.375, 2.028, 23.78], [5.591, 0.241, 18.046], [0.159, 0.394, 20.051], [5.694, 5.495, 18.114], [9.12, 8.423, 23.345], [9.219, 9.407, 19.708], [3.866, 9.712, 23.721], [7.37, 7.27, 23.773], [3.806, 2.991, 19.723], [2.181, 7.953, 18.194], [0.584, 6.361, 16.332], [7.519, 8.279, 19.673], [7.371, 5.839, 22.246], [7.293, 1.63, 18.285], [7.369, 0.362, 20.069], [3.694, 6.63, 16.302], [5.62, 9.456, 19.625], [1.956, 2.796, 17.87], [2.169, 9.343, 19.671], [3.868, 7.272, 23.772], [3.871, 4.468, 23.718], [2.132, 4.136, 19.654], [0.381, 1.641, 18.428], [0.367, 9.714, 23.717], [3.87, 5.841, 22.246], [7.228, 6.806, 18.328], [7.352, 5.584, 20.112], [7.375, 2.026, 23.788], [3.872, 0.594, 22.259], [0.373, 4.469, 23.714], [3.908, 6.813, 18.358], [5.625, 9.681, 21.768], [2.122, 6.961, 21.949], [5.626, 3.176, 23.353], [2.124, 1.708, 21.964], [9.132, 2.712, 18.183], [5.621, 6.955, 21.956], [0.385, 5.546, 20.044], [2.119, 9.684, 21.763], [9.123, 4.433, 21.763], [2.124, 3.18, 23.349], [5.624, 1.705, 21.971], [3.883, 1.492, 18.241], [7.341, 3.068, 19.821], [9.122, 1.709, 21.967], [7.373, 0.591, 22.26], [9.025, 5.711, 18.164], [0.368, 8.276, 20.003], [7.706, 8.089, 16.585], [2.12, 8.424, 23.342], [2.047, 0.297, 18.285], [5.594, 4.132, 19.606], [0.37, 5.843, 22.241], [7.376, 4.467, 23.721], [9.115, 9.684, 21.766], [9.087, 4.232, 19.64], [0.493, 6.792, 18.296], [0.372, 7.273, 23.768], [7.859, 1.721, 16.084], [2.241, 9.168, 12.568], [4.978, 9.12, 15.659], [9.266, 4.527, 15.644], [2.009, 2.409, 15.881], [0.413, 3.035, 19.9], [0.132, 2.826, 12.083], [9.223, 10.0, 15.39], [4.998, 2.123, 14.014], [4.556, 1.869, 9.846], [2.224, 5.585, 16.114], [2.202, 5.4, 18.119], [8.094, 8.932, 12.922], [8.687, 10.47, 17.892]]}, "structure_after_r2SCAN": {"cell_angstrom": [10.5, 10.5, 29.0], "elements": "O O Si O Si O O O O O Si Si O O O O O O O Si O O Si O O O O O Si O O O O Si O Si O Si O O Si O O O Si O O O Si O Si Si Si Si Si O O O O O O O O O Si Si Si Si O Si O Si O O O Hf O O O O O O O Hf Hf O O O O O Hf Hf O O O O O O Hf Hf O O Hf O Hf O O Hf Hf O Hf Hf O O Hf O Hf O O Hf O O O O O O Hf O Hf O O Hf O O O Hf O Hf Hf O O Hf Hf O O Rb Rb Rb Ga O O O Rb Rb Ga O Rb O", "tags": "11101100100001111100010011001010101110101001101101000000001100000111111121221212111222211121221111211111122112211222122221212222112211121122211211111111111111", "positions_angstrom": [[2.639, 3.552, 11.721], [10.216, 4.641, 9.485], [1.228, 0.647, 9.248], [2.556, 7.418, 8.682], [9.096, 2.518, 12.065], [10.06, 8.491, 16.997], [2.048, 0.667, 7.855], [3.734, 3.728, 5.922], [1.117, 9.635, 9.797], [0.396, 8.59, 7.638], [4.088, 7.032, 8.332], [5.14, 9.681, 6.803], [4.251, 5.845, 7.244], [0.234, 1.555, 15.484], [5.154, 7.961, 12.106], [8.104, 3.81, 12.324], [0.171, 7.276, 9.839], [0.849, 5.619, 11.684], [7.866, 5.01, 7.532], [4.957, 4.532, 6.606], [5.914, 10.472, 8.004], [8.322, 10.414, 9.101], [1.022, 4.642, 8.495], [4.654, 8.32, 7.542], [1.877, 1.419, 13.112], [3.822, 9.72, 10.507], [7.579, 8.41, 7.833], [7.849, 2.363, 8.272], [9.283, 1.086, 14.867], [9.134, 9.117, 5.761], [9.134, 1.534, 13.293], [1.551, 3.405, 7.583], [7.152, 4.24, 9.899], [1.189, 8.236, 8.986], [5.785, 10.556, 12.271], [10.22, 5.909, 10.544], [6.419, 9.01, 10.198], [7.139, 3.821, 8.352], [3.486, 5.98, 11.721], [9.204, 5.132, 5.39], [2.303, 5.036, 11.205], [6.347, 9.361, 5.727], [3.873, 10.435, 6.13], [2.237, 4.946, 9.55], [5.142, 9.464, 11.299], [7.524, 7.031, 5.646], [6.142, 5.591, 11.815], [10.332, 1.429, 8.892], [2.306, 0.413, 6.272], [1.873, 1.539, 10.425], [7.704, 5.474, 5.984], [7.001, 9.549, 8.828], [0.225, 5.644, 5.777], [2.143, 3.384, 6.042], [7.676, 8.526, 6.208], [5.615, 3.677, 7.823], [6.231, 4.824, 5.577], [2.024, 1.841, 5.538], [4.923, 6.631, 9.667], [8.483, 1.794, 10.776], [0.423, 7.21, 5.321], [0.58, 5.734, 7.371], [1.295, 9.807, 5.606], [1.266, 4.502, 5.212], [0.193, 8.676, 6.046], [4.925, 6.591, 11.309], [7.513, 4.938, 11.295], [8.772, 1.429, 9.242], [8.713, 6.047, 11.141], [8.909, 9.09, 16.058], [1.992, 3.99, 14.492], [1.595, 2.29, 11.844], [9.23, 6.972, 21.156], [3.685, 1.407, 15.437], [7.48, 9.724, 22.93], [5.733, 8.436, 22.55], [4.018, 0.306, 19.285], [2.234, 4.452, 20.966], [4.036, 8.292, 19.12], [3.984, 2.042, 22.989], [5.692, 8.022, 17.306], [5.725, 2.759, 17.196], [3.998, 5.565, 19.25], [9.236, 3.193, 22.554], [0.482, 0.608, 21.456], [5.738, 4.444, 20.97], [0.486, 2.042, 22.983], [5.7, 0.258, 17.308], [0.29, 0.37, 19.238], [5.803, 5.482, 17.281], [9.231, 8.436, 22.548], [9.337, 9.39, 18.949], [3.977, 9.726, 22.924], [7.481, 7.284, 22.977], [3.984, 3.003, 19.027], [2.314, 7.978, 17.372], [0.766, 6.548, 15.469], [7.638, 8.252, 18.886], [7.482, 5.853, 21.45], [7.395, 1.604, 17.606], [7.484, 0.343, 19.316], [3.799, 6.644, 15.447], [5.744, 9.438, 18.844], [2.218, 2.784, 17.203], [2.287, 9.348, 18.884], [3.979, 7.286, 22.976], [3.982, 4.481, 22.922], [2.285, 4.159, 18.877], [0.602, 1.688, 17.705], [0.478, 9.727, 22.921], [3.98, 5.855, 21.45], [7.353, 6.752, 17.56], [7.448, 5.58, 19.302], [7.486, 2.04, 22.991], [3.983, 0.608, 21.462], [0.484, 4.483, 22.918], [4.042, 6.841, 17.519], [5.736, 9.694, 20.972], [2.233, 6.974, 21.152], [5.736, 3.19, 22.557], [2.235, 1.722, 21.168], [9.273, 2.639, 17.488], [5.732, 6.968, 21.16], [0.523, 5.568, 19.251], [2.23, 9.698, 20.966], [9.234, 4.447, 20.967], [2.235, 3.194, 22.552], [5.735, 1.719, 21.175], [3.963, 1.522, 17.52], [7.441, 3.075, 19.07], [9.233, 1.723, 21.17], [7.484, 0.605, 21.463], [9.18, 5.686, 17.377], [0.5, 8.245, 19.208], [7.878, 7.913, 15.758], [2.231, 8.438, 22.546], [2.18, 0.262, 17.458], [5.714, 4.149, 18.826], [0.481, 5.857, 21.444], [7.487, 4.48, 22.925], [9.226, 9.698, 20.97], [9.237, 4.202, 18.868], [0.629, 6.806, 17.525], [0.482, 7.287, 22.972], [7.931, 1.652, 15.508], [2.063, 8.92, 14.474], [5.638, 9.378, 14.887], [9.64, 4.522, 14.94], [2.153, 2.201, 14.838], [0.562, 3.077, 19.157], [0.112, 2.963, 11.78], [9.335, 9.913, 14.7], [5.646, 2.932, 14.321], [4.71, 1.838, 10.176], [2.323, 5.572, 15.339], [2.292, 5.41, 17.299], [8.367, 9.136, 12.152], [8.581, 10.308, 17.131]]}, "run_times": ["melt and quench of 2 cells with the learned potential PET-MAD, 64 runs (158 atoms): 2,617 to 5,335 s each on 4 vCPUs (AMD EPYC, Intel Xeon).", "r²SCAN relaxation, 125 runs (158 atoms): 124 to 1,173 s each on 16 vCPUs (AMD EPYC, Intel Xeon).", "HSE06 single point, 4 runs (158 atoms): 615 to 832 s each on 16 vCPUs (Intel Xeon)."]}